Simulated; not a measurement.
{"title": "Diffusion of Ir through RuAl, by Al vacancies", "series": ["Guests in RuAl, on the Al site", "Ir in intermetallic compounds, on a host atom's site"], "method": "Plane-wave PAW DFT in our DFT code, in a neutral periodic cell of the ideal crystal, of fixed size, at 0 K, with no zero-point energy or spin–orbit coupling. The learned potentials PET-MAD-S 1.6 and PET-OMat-S 1.0 proposed starting structures, and give none of the values. r²SCAN relaxed them with quicker settings: a 2×2×2 k-mesh, a smearing of 0.2 eV, coarser grids, larger cores for a host's late metals, and plane waves that fade out around 390 eV. r²SCAN's energies are single points at those structures, on a 5×5×5 mesh (interpolated from a coarser one) with that cutoff at 570 eV and a search for lower electronic and magnetic states, and are extrapolated from a smearing of 0.1 eV to none. PBEsol, RPBE and optB86b-vdW gave single points on the coarse mesh, with spin only where r²SCAN has moments and with those structures stretched to each one's own lattice, and take r²SCAN's correction for the mesh.", "search": "As the barrier was high, each potential led a search of its own. In the one that is kept, the potential found 13 forms and tried 64 paths between them. Over both, r²SCAN made 35 relaxations, screened the saddles that could matter by single points, and made 15 climbing-image elastic bands, from bent starts. No saddle's vibrations were calculated. The search allows one vacancy, within 5.4 Å of the guest, and at most one host atom on a wrong site, so it leaves out clusters of vacancies. This is diffusion through the perfect lattice, while in a real film grain boundaries are often much faster.", "definitions": "The migration barrier is the highest saddle of the lowest path found on which the guest can travel without end, over the defect's lowest form. The pair has to travel as a whole, so the vacancy must also get round the guest, or leave it and come back. A binding energy is positive where the two attract. The activation energies are the highest saddle over the lone guest on its site, with and without the cost of making the vacancy, and hold at low temperature while few guests are paired. But where a vacancy costs less than the binding energy, most guests on these sites are paired in equilibrium, so the one with equilibrium vacancies counts from the pair, and equals the migration barrier. Clusters aren't allowed for. A guest that prefers another sort of site has to pay that difference too. A removed host atom goes to a reservoir at either of two limits. Each is where the host meets that pure element (hexagonal close-packed Ru; face-centred cubic Al) or, if that comes first, where the other element's vacancies cost nothing. Each method has its own limits, which are named as in r²SCAN. These are outer bounds, which ignore antisites, the host's other compounds and any that the guest would form. A relaxation volume is by how much the defect would swell a free crystal, and directions are on the conventional cell's three axes.", "known_errors": "Against measurements, the main method's activation energies with equilibrium vacancies, taken at a pure element's chemical potential or midway between the two and not at these records' narrower limits, were 51% off on average (2.25 eV, and at worst 101% too high, for Mo in MoSi₂) for 10 cases in TiC, ZrC, NbC, NiAl, MoSi₂, TiSi₂, CoSi₂ and TiN, and 9 were too high. That misses our mark for the values. The other functionals erred alike. The cell's size and the search's limits explain a part. The rest, which wasn't tested, is probably that real samples are off stoichiometry, and diffuse by clusters of defects or along boundaries. So diffusion in a real film may be many decades faster. The barrier wasn't checked apart from the other terms. In tests, a final mesh 1.6 times as dense moved 9 barriers by 0.01 eV on average (0.4% of their size, and 0.03 eV at most), and 21 vacancies' formation energies by 0.03 eV on average (1.4% of their size, and 0.13 eV at most). Cells of twice the size moved 14 barriers by 0.09 eV on average (3.0% of their size, and 0.39 eV at most), and 12 vacancies' formation energies by 0.07 eV on average (2.3% of their size, and 0.29 eV at most). VASP in our DFT code's place moved 7 barriers by 0.01 eV on average (0.3% of their size, and 0.02 eV at most), and 4 vacancies' formation energies by 0.01 eV on average (0.3% of their size, and 0.02 eV at most). The search can miss a lower path or form. Of 53 routes that a test searched again, twice as hard and with other potentials, 4 ended with a saddle or a resting form over 0.1 eV lower, and 2 with one that much higher, by up to 23% of the barrier. Binding energies are less sure in proportion. The denser mesh moved 7 of them by 0.03 eV on average (9% of their size, and 0.06 eV at most), and the larger cells moved 10 by 0.04 eV (10%, and 0.14 eV at most).", "doubts": ["Some of these results are doubtful; see the notes after them."], "host": {"name": "RuAl", "structure": "CsCl type", "space_group": "Pm-3m (221)", "r²SCAN lattice constants, Å": [2.983, 2.983, 2.983], "r²SCAN bulk modulus, GPa": 220, "supercell": "108 sites, at least 12.66 Å from their images", "formation energy, eV per atom": {"r²SCAN": -0.71, "PBEsol": -0.63, "RPBE": -0.63, "optB86b-vdW": -0.63}, "r²SCAN mean Bader charges, e": {"Ru": -2.12, "Al": 2.12}, "r²SCAN chemical potentials, in eV from the pure elements'": {"Ru-rich": {"Ru": 0.0, "Al": -1.42}, "Al-rich": {"Ru": -1.42, "Al": 0.0}}}, "values": {"migration barrier, eV": {"r²SCAN": 4.0, "PBEsol": 4.05, "RPBE": 3.66, "optB86b-vdW": 3.81}, "vacancy's formation energy, eV": {"against pure Al": {"r²SCAN": 3.77, "PBEsol": 3.8, "RPBE": 3.54, "optB86b-vdW": 3.7}, "Ru-rich": {"r²SCAN": 2.35, "PBEsol": 2.54, "RPBE": 2.27, "optB86b-vdW": 2.45}, "Al-rich": {"r²SCAN": 3.77, "PBEsol": 3.8, "RPBE": 3.54, "optB86b-vdW": 3.7}}, "activation energy with equilibrium vacancies, eV": {"Ru-rich": {"r²SCAN": 5.56, "PBEsol": 5.58, "RPBE": 5.03, "optB86b-vdW": 5.26}, "Al-rich": {"r²SCAN": 6.98, "PBEsol": 6.83, "RPBE": 6.3, "optB86b-vdW": 6.52}}, "the lone vacancy": "It rebuilds itself, which gains 0.94 eV in r²SCAN with the quicker settings. Empty or shared site: Ru. An atom of Ru stands on a site of Al.", "binding energy of the lowest pair, eV": {"r²SCAN": 0.79, "PBEsol": 1.01, "RPBE": 0.9, "optB86b-vdW": 0.99}, "activation energy at a fixed concentration of vacancies, eV": {"r²SCAN": 3.21, "PBEsol": 3.04, "RPBE": 2.76, "optB86b-vdW": 2.82}, "the path's highest hop that moves the guest": {"in which": "the guest moves 2.36 Å", "its top over the lowest pair, eV": {"r²SCAN": 1.97, "PBEsol": 2.22, "RPBE": 1.95, "optB86b-vdW": 2.06}}, "directions": "That barrier is for travel in all three dimensions.", "agreement": "r²SCAN, PBEsol, RPBE and optB86b-vdW put the migration barrier from 3.66 to 4.05 eV, a spread of 10% of r²SCAN's value."}, "rates": {"about": "Each is log₁₀ of a rate in s⁻¹, as ν exp(−E/kT) with that functional's energy. ν is 6.9 THz, the frequency in a sine-shaped well of the limiting hop's r²SCAN height, length and mass. That leaves out the entropy and the number of equivalent hops, which can add two or more decades, and an error of 0.1 eV is 0.75 decades at 400 °C.", "one pair's passages over the highest saddle": {"100 °C": {"r²SCAN": -41.1, "PBEsol": -41.9, "RPBE": -36.6, "optB86b-vdW": -38.6}, "400 °C": {"r²SCAN": -17.1, "PBEsol": -17.5, "RPBE": -14.6, "optB86b-vdW": -15.7}, "800 °C": {"r²SCAN": -5.9, "PBEsol": -6.2, "RPBE": -4.4, "optB86b-vdW": -5.0}}}, "the lowest form, in r²SCAN": {"form": "The guest is on a site of Al, 0.27 Å from its centre. Empty or shared site: Ru (2.3 Å from the guest). An atom of Ru (2.6 Å from the guest) stands on a site of Al.", "guest's nearest atoms' distances, Å": {"Ru": [2.55, 2.55, 2.56, 2.6, 2.62, 2.68, 2.69, 2.71], "Al": [2.84, 2.85, 3.16, 3.16, 3.2]}, "guest's Bader charge, e": -0.6, "guest's Bader volume, Å³": 18.0, "guest's moment, μB": 0.18, "relaxation volume, Å³": -0.9, "atoms around the guest (x y z from it, Å)": "Ru -1.69 -1.30 -1.40; Ru 1.39 -1.30 1.70; Ru 1.35 1.69 -1.36; Ru -0.01 -2.60 0.01; Ru -1.61 -1.30 1.61; Ru 1.35 1.66 1.61; Ru -1.62 1.66 -1.36; Ru -1.55 1.60 1.55; Al 2.83 0.19 0.12; Al -0.12 0.19 -2.84; Al -0.13 0.20 3.15; Al -3.15 0.20 0.12; Al -0.13 3.20 0.13"}, "the highest saddle, in r²SCAN": {"on a hop in which": "an atom of Al moves 3.1 Å", "that atom's nearest atoms' distances, Å": {"Ru": [2.32, 2.32, 2.33, 2.33]}, "guest's nearest atoms' distances, Å": {"Ru": [2.54, 2.54, 2.6, 2.6, 2.64, 2.64, 2.64, 2.64], "Al": [2.97, 2.99, 3.04, 3.04, 3.08, 3.26]}, "guest's Bader charge, e": -0.47, "guest's Bader volume, Å³": 16.5, "guest's moment, μB": 0.87, "relaxation volume, Å³": 3.8, "atoms around the guest (x y z from it, Å)": "Ru -1.49 -1.47 -1.44; Ru -1.49 1.47 -1.44; Ru -1.27 1.67 1.54; Ru -1.27 -1.67 1.54; Ru 1.58 1.48 -1.51; Ru 1.59 1.51 1.47; Ru 1.58 -1.51 1.47; Ru 1.58 -1.48 -1.51; Al 0.15 0.00 2.96; Al 0.05 0.00 -2.99; Al 0.13 3.04 -0.07; Al 0.13 -3.04 -0.07; Al 3.08 0.00 -0.01; Al -2.89 0.00 1.50"}, "path": {"about": "Energies here are r²SCAN's with the quicker settings, over form A, which is the lowest with the final ones. These hops can be repeated without end, and each round advances the guest by 3.65 Å along [1 -1 2] on average.", "forms": {"A": {"energy, eV": 0.0, "form": "The guest is on a site of Al, 0.27 Å from its centre. Empty or shared site: Ru (2.3 Å from the guest). An atom of Ru (2.6 Å from the guest) stands on a site of Al."}, "B": {"energy, eV": 1.48, "form": "The guest is on a site of Al, 0.1 Å from its centre. Empty site: Al (2.9 Å from the guest)."}, "C": {"energy, eV": 1.6, "form": "The guest is on a site of Al, 0.1 Å from its centre. Empty site: Al (4.1 Å from the guest)."}, "D": {"energy, eV": 0.54, "form": "The guest is on a site of Al, 0.21 Å from its centre. Empty or shared site: Ru (2.4 Å from the guest). An atom of Ru (4.0 Å from the guest) stands on a site of Al."}, "E": {"energy, eV": 0.75, "form": "The guest is on a site of Ru, 0.04 Å from its centre. Empty or shared site: Al (2.6 Å from the guest). An atom of Ru (2.6 Å from the guest) stands on a site of Al."}, "F": {"energy, eV": 0.72, "form": "The guest is on a site of Ru, 0.06 Å from its centre. Empty or shared site: Al (2.5 Å from the guest). An atom of Ru (2.6 Å from the guest) stands on a site of Al."}}, "hops": [{"from": "A", "to": "B", "in which": "an atom of Ru moves 2.28 Å", "top, eV": 2.34}, {"from": "B", "to": "C", "in which": "an atom of Al moves 3.1 Å", "top, eV": 4.02}, {"from": "C", "to": "D", "in which": "an atom of Ru moves 2.39 Å", "top, eV": 2.05}, {"from": "D", "to": "E", "in which": "the guest moves 2.36 Å", "top, eV": 2.0}, {"from": "E", "to": "F", "in which": "an atom of Al moves 3.09 Å", "top, eV": 3.37}, {"from": "F", "to": "E", "in which": "an atom of Al moves 3.09 Å", "top, eV": 3.37}, {"from": "E", "to": "D", "in which": "the guest moves 2.36 Å", "top, eV": 2.0}, {"from": "D", "to": "C", "in which": "an atom of Ru moves 2.39 Å", "top, eV": 2.05}, {"from": "C", "to": "B", "in which": "an atom of Al moves 3.1 Å", "top, eV": 4.02}, {"from": "B", "to": "A", "in which": "an atom of Ru moves 2.28 Å", "top, eV": 2.34}]}, "notes_on_the_results": {"doubts": ["A host atom's hop limits the path, and atoms can take wrong sites well under its top. Cycles with two host atoms on wrong sites weren't tried, so the barrier is an upper bound.", "The final run for the lone vacancy fell 0.07 eV into another electronic or magnetic state, and the atoms weren't relaxed again."]}, "run_times": ["r²SCAN relaxation of the perfect supercell, in our DFT code (108 atoms): 33 s on 16 vCPUs (AMD EPYC).", "r²SCAN single points at the full cutoff, on the fine mesh with a search for lower electronic states, and on the coarse mesh, in our DFT code, 3 runs (107 to 108 atoms): 809 to 1,901 s each on 16 vCPUs (AMD EPYC).", "single points in PBEsol, RPBE, optB86b-vdW, in our DFT code, 3 runs (107 to 108 atoms): 215 to 1,573 s each on 8 vCPUs (AMD EPYC, Intel Xeon).", "relaxations of a reference crystal or molecule in each functional, in our DFT code, 8 runs (1 to 2 atoms): 6 to 22 s each on 8 vCPUs (AMD EPYC, Intel Xeon).", "a search for forms and paths with the learned potential PET-MAD-S 1.6, which only proposes structures (107 atoms): 737 s on 8 vCPUs (Intel Xeon).", "a stretch of the search for the lowest path, which is many r²SCAN relaxations and elastic bands, in our DFT code, 8 runs (107 atoms): 1,489 to 4,092 s each on 16 vCPUs (AMD EPYC, Intel Xeon).", "a search for forms and paths with the learned potential PET-OMat-S 1.0, which only proposes structures (107 atoms): 399 s on 8 vCPUs (Intel Xeon).", "a stretch of the search for the lowest path, which is many r²SCAN relaxations and elastic bands, in our DFT code: 5 s on one H100.", "r²SCAN single points at the full cutoff, on the fine mesh with a search for lower electronic states, and on the coarse mesh, in our DFT code, 3 runs (107 atoms): 39 to 111 s each on one H100.", "single points in PBEsol, RPBE, optB86b-vdW, in our DFT code (107 atoms): 94 s on one H100.", "a search for single sites' forms with the learned potential PET-MAD-S 1.6, which only proposes structures, 2 runs (107 to 108 atoms): 61 to 123 s each on 4 vCPUs (Intel Xeon).", "r²SCAN relaxations of one site, in our DFT code, 2 runs (107 to 108 atoms): 65 to 197 s each on 8 vCPUs (AMD EPYC)."]}